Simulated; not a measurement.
{"formula": "ZnSO4·7H2O", "space_group": "P2_12_12_1", "property": "relaxed structure and ground state", "method": {"name": "LDA", "program": "dft", "in_general": "The crystal is relaxed with density functional theory in a plane-wave PAW code, using LDA, the local density approximation, with spin. DFT starts from a learned potential's guess (PET-MAD or PET-OMat) where that lies near the starting structure, and from the starting structure too where the guess goes far. A few collinear magnetic orders are tried wherever a moment survives, and the relaxation keeps the starting symmetry unless such an order lowers it. All this is at 0 K, for perfectly ordered crystals, without zero-point energy, spin–orbit coupling, a Hubbard U or long-range dispersion forces.", "caveats": ["Its PAW files were made for PBE, and in tests two programs' LDA formation energies typically differed by 0.01 eV per atom, and by 0.02 in oxides."]}, "values": {"volume_Å3_per_atom": 8.12, "density_g_per_cm3": 2.18, "formation_energy_eV_per_atom": -1.404, "band_gap_eV": 4.73, "least_direct_gap_eV": 4.73, "magnetic_order": "none"}, "structure": {"cell": {"a": 6.503, "b": 11.591, "c": 11.628}, "sites": [["Zn", "4a", 0.036, 0.0867, 0.3975], ["H", "4a", -0.0257, 0.5117, 0.363], ["H", "4a", 0.0142, 0.8993, 0.5304], ["H", "4a", 0.0293, 0.6367, 0.883], ["H", "4a", 0.0446, 0.5626, 0.4853], ["H", "4a", 0.0981, 0.2711, 0.2754], ["H", "4a", 0.1464, 0.7702, 0.1963], ["H", "4a", 0.0903, 0.9018, -0.0027], ["H", "4a", 0.2444, 0.581, 0.938], ["H", "4a", 0.1686, 0.7707, 0.9615], ["H", "4a", 0.2053, 0.8827, 0.4469], ["H", "4a", 0.1816, 0.4199, 0.7289], ["H", "4a", 0.1972, 0.9168, 0.7199], ["H", "4a", 0.2483, 0.5469, 0.6822], ["H", "4a", 0.2561, 0.9519, 0.2465], ["S", "4a", -0.0034, 0.2201, 0.8272], ["O", "4a", -0.0083, 0.2471, 0.3325], ["O", "4a", 0.0153, 0.3479, 0.8271], ["O", "4a", 0.0574, 0.4938, 0.4345], ["O", "4a", 0.0671, 0.1729, 0.9376], ["O", "4a", 0.0686, 0.9218, 0.454], ["O", "4a", 0.1184, 0.6321, 0.9525], ["O", "4a", 0.1272, 0.1727, 0.732], ["O", "4a", 0.2182, 0.6865, 0.6935], ["O", "4a", 0.1875, 0.0294, 0.2404], ["O", "4a", 0.1914, 0.8557, 0.9505], ["O", "4a", 0.2419, 0.5381, 0.1683]], "relaxed_in": "LDA", "starting_structure": "a measured one from the Crystallography Open Database", "before_relaxation": {"space_group": "P2_12_12_1", "cell": {"a": 6.772, "b": 11.728, "c": 11.973}, "sites": [["Zn", "4a", 0.0399, 0.0777, 0.3939], ["H", "4a", 0.015, 0.518, 0.374], ["H", "4a", 0.026, 0.885, 0.496], ["H", "4a", 0.038, 0.631, 0.903], ["H", "4a", 0.06, 0.568, 0.475], ["H", "4a", 0.085, 0.254, 0.271], ["H", "4a", 0.092, 0.754, 0.193], ["H", "4a", 0.122, 0.904, 0.005], ["H", "4a", 0.176, 0.585, 0.945], ["H", "4a", 0.186, 0.81, 0.965], ["H", "4a", 0.197, 0.871, 0.432], ["H", "4a", 0.21, 0.436, 0.714], ["H", "4a", 0.216, 0.912, 0.724], ["H", "4a", 0.238, 0.542, 0.695], ["H", "4a", 0.246, 0.964, 0.25], ["S", "4a", 0.0092, 0.2266, 0.817], ["O", "4a", 0.0047, 0.2392, 0.3293], ["O", "4a", 0.0171, 0.3511, 0.814], ["O", "4a", 0.0657, 0.5097, 0.4376], ["O", "4a", 0.0737, 0.1851, 0.9247], ["O", "4a", 0.0737, 0.9147, 0.4512], ["O", "4a", 0.1091, 0.627, 0.96], ["O", "4a", 0.1369, 0.1803, 0.7287], ["O", "4a", 0.1924, 0.6886, 0.7047], ["O", "4a", 0.1939, 0.0288, 0.2485], ["O", "4a", 0.2032, 0.8642, 0.964], ["O", "4a", 0.2269, 0.5318, 0.1726]]}}, "measured": ["The calculation began from the structure of COD 9017540 (Anderson et al., Mineralogical Magazine, 2005)."], "notes_on_the_results": {"notes": ["Relaxed ZnSO₄·7H₂O: space group P2_12_12_1, 108 atoms in the primitive cell, 8.12 Å³ per atom, 2.18 g/cm³", "Neighbours: Zn has 6 O at 1.99 to 2.18 Å [ZnO₆ octahedron, angles 86 to 97°]. H1, H3, H4, H5, H6, H7, H8, H9, H10, H12, H13 and H14 have 1 O at 0.99 to 1.02 Å, and face 1 O at 1.55 to 1.73 Å (O–H···O 160 to 176°). H2 and H11 have 1 O at 0.99 Å, and face 1 O at 1.77 to 1.78 Å (O–H···O 165 to 173°). S has 4 O (2 at 1.47, 1 at 1.49 and 1 at 1.50 Å). O1, O5, O6, O9, O10 and O11 have 2 H at 0.99 to 1.02 Å (104 to 111° apart) and 1 Zn at 1.99 to 2.18 Å. O2, O4, O7 and O8 have 1 S at 1.47 to 1.50 Å. O3 has 2 H at 1.00 and 1.01 Å (106° apart).", "The strongest bonds, judged by their lengths, form separate ZnO₆H₁₂, SO₄ and H₂O groups, and the shortest contact between those is H–O at 1.55 Å. Between atoms other than H it is O–O at 2.57 Å.", "DFT ends in this structure both from the starting structure and from a learned potential's guess.", "Formation energy: −1.404 eV per atom, from hcp Zn (space group P6_3/mmc), H₂ molecules, orthorhombic S₈ (space group Fddd) and O₂ molecules.", "Magnetism: no moments survive from a start with parallel spins.", "Band gap (LDA): 4.73 eV, direct, at Γ."]}, "run_times": {"this_calculation": ["The learned potential PET-MAD, first guess at the structure, which DFT may not use (108 atoms): 69 s on 4 vCPUs (Intel Xeon).", "LDA single point, 2 runs (108 atoms, 12 k-points, spin-polarised): 32 to 49 s each on 16 vCPUs (Intel Xeon).", "LDA relaxation, 4 runs (108 atoms): from 17 s (12 k-points, 5 steps) to 58 s (12 k-points, 10 steps) on 16 vCPUs, summing to 2.4 min.", "LDA single point with band energies, 2 runs (108 atoms, 12 k-points): 12 s (bands at 4 k-points) and 48 s (bands at 47 k-points) on 16 vCPUs.", "Together these used 81 vCPU-minutes."]}}